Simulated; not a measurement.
{"formula": "YPt2GaGe", "space_group": "P4/nmm", "property": "optical response and colour of a metal", "method": {"name": "r²SCAN", "program": "dft", "known_error": "In our tests on 21 metals, its reflectance near 633 nm missed the measured one by 4 percentage points in the median, but by 19 to 28 in copper, TiN and AuAl₂, and in an earlier test by 38 in VN."}, "notes": ["The spectrum is that of independent particles, without local fields or spin–orbit coupling. The free electrons' damping isn't calculated, but taken as 0.1 eV. The transitions between bands are smeared by 0.1 eV, and their lifetimes, which would smooth peaks and dips, are left out.", "A reflectance is a flat surface's at normal incidence, and the colour is that of its mirror reflection in daylight. They and ε are means over polarisations. The film is free-standing and has that mean ε, and the sunlight is AM1.5G. The sphere is far smaller than the wavelength, and a value for a range is a mean over photon energy.", "The lowest plasmon is taken as the first energy at which ε₁ rises through zero with an ε₂ under 2, or under 5 if that zero is sharp. The strongest peak of energy loss can lie far higher. Over 8 eV ε₁ often grazes zero, so the plasmon can be many eV wide, and another zero could have counted. Its energy hasn't been tested against measurement."], "structure": {"origin_choice": 2, "cell": {"a": 4.186, "c": 10.444}, "sites": [["Y", "2c", 0.25, 0.25, 0.253], ["Pt", "2a", 0.75, 0.25, 0], ["Pt", "2c", 0.25, 0.25, 0.6364], ["Ga", "2b", 0.75, 0.25, 0.5], ["Ge", "2c", 0.25, 0.25, 0.8654]], "relaxed_in": "r²SCAN", "starting_structure": "a calculated one from the Open Quantum Materials Database"}, "values": {"unscreened_plasma_energy_of_free_electrons_eV": 4.8, "least_unscreened_plasma_energy_over_polarisations_eV": 3.62, "polarisation_of_plasmon_and_onset": "across c", "lowest_plasmon_eV": 15.33, "interband_onset_eV": null, "reflectance_percent": {"450 nm": 37, "550 nm": 44, "633 nm": 54, "650 nm": 57}, "permittivity_at_633_nm": {"ε1": -5.2, "ε2": 9.3}, "interband_ε2": {"0.5 eV": 91, "0.75 eV": 44, "1 eV": 30, "1.25 eV": 19, "1.5 eV": 14, "2 eV": 8.7, "3 eV": 8.8, "5 eV": 7.8}, "plasmonic_quality_−ε1/ε2_at_633_nm": 0.56, "colour_CIELAB": {"L*": 73, "a*": 4, "b*": 9, "C*": 9}, "sunlight_absorbed_by_an_opaque_piece_percent": 40, "daylight_through_a_10_nm_film_percent": 44, "width_of_hyperbolic_range_eV": 0.0, "absorption_of_a_small_sphere_in_water_um2_per_um3": {"400 to 700 nm": 23, "700 to 1350 nm": 6.8}, "mean_interband_ε2_from_800_to_2500_nm": 35}, "ground_state": {"method": "r²SCAN", "program": "dft", "energy_above_hull_meV_per_atom": 16, "magnetic_order": "none"}, "notes_on_the_results": {"notes": ["The free electrons' plasma energy is 4.80 eV (5.3 across c and 3.6 along c). The plasmon is given for light polarised across c, where the crystal conducts best. That polarisation's ε₁ first rises through zero at 2.07 eV, but with an ε₂ of 8.6 that is too damped to count as a plasmon. The lowest zero that is sharp, or has little loss, is the plasmon at 15.33 eV.", "Up to 8 eV, the mean ε₂ of the transitions between bands has a local peak of 12 at 4.1 eV. For light polarised across c, the ε₂ of the transitions between bands is already over 1 at 0.3 eV, the lowest energy that is looked at, so no onset is given. A clear window, in which it stays under 1 just above the plasmon, is looked for only where the plasmon lies under 5 eV.", "At 633 nm, by axis, ε is −2.1 + 8.9i across c and −11 + 10i along c. Depending on the polarisation, it reflects 46% across c and 71% along c, a contrast of 25 points.", "The absorption of a small sphere of it in water has no strong, clear peak between 0.5 and 5 eV, but rises to 59 μm² per μm³ by 5 eV. The sphere's plasmon needs ε₁ near −3.5 and a small ε₂.", "From 4.97 eV to 6.92 eV, ε₁ is negative for one polarisation and positive for another, and that is the widest of several such stretches. But to count as hyperbolic it has to be larger in size than ε₂ in both, and no such range is 0.05 eV wide. Within that stretch it comes nearest at 5.48 eV, where ε is 1.4 + 6.6i across c and −2.1 + 6.6i along c."]}, "run_times": {"this_property": ["r²SCAN single point with independent-particle optics (10 atoms, 384 k-points, 192-point k-mesh for the optics, 162 bands, k·p interpolation between the k-points): 1.7 min on 4 vCPUs (AMD EPYC)."]}}